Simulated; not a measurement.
{"formula": "Zn2SiAs3", "space_group": "Imm2", "property": "optical response and colour of a metal", "method": {"name": "r²SCAN", "program": "dft", "known_error": "In our tests on 21 metals, its reflectance near 633 nm missed the measured one by 4 percentage points in the median, but by 19 to 28 in copper, TiN and AuAl₂, and in an earlier test by 38 in VN."}, "notes": ["The spectrum is that of independent particles, without local fields or spin–orbit coupling. The free electrons' damping isn't calculated, but taken as 0.1 eV. The transitions between bands are smeared by 0.1 eV, and their lifetimes, which would smooth peaks and dips, are left out.", "A reflectance is a flat surface's at normal incidence, and the colour is that of its mirror reflection in daylight. They and ε are means over polarisations. The film is free-standing and has that mean ε, and the sunlight is AM1.5G. The sphere is far smaller than the wavelength, and a value for a range is a mean over photon energy. The dip is the lowest clear local minimum from 390 to 750 nm, and its place is only rough.", "The lowest plasmon is taken as the first energy at which ε₁ rises through zero with an ε₂ under 2, or under 5 if that zero is sharp. The strongest peak of energy loss can lie far higher. Over 8 eV ε₁ often grazes zero, so the plasmon can be many eV wide, and another zero could have counted. Its energy hasn't been tested against measurement."], "caution": "Some of these results are doubtful; see the notes after them.", "values": {"unscreened_plasma_energy_of_free_electrons_eV": 3.35, "least_unscreened_plasma_energy_over_polarisations_eV": 0.95, "polarisation_of_plasmon_and_onset": "along a", "lowest_plasmon_eV": 16.47, "interband_onset_eV": null, "reflectance_percent": {"450 nm": 34, "550 nm": 30, "633 nm": 39, "650 nm": 40}, "permittivity_at_633_nm": {"ε1": 7.6, "ε2": 2.0}, "dip_in_reflectance": {"wavelength_nm": 520, "reflectance_percent": 27}, "interband_ε2": {"0.5 eV": 7.5, "0.75 eV": 7.1, "1 eV": 7.8, "1.25 eV": 4.6, "1.5 eV": 2.7, "2 eV": 2.0, "3 eV": 7.9, "5 eV": 16}, "colour_CIELAB": {"L*": 63, "a*": 11, "b*": -1, "C*": 11}, "sunlight_absorbed_by_an_opaque_piece_percent": 60, "daylight_through_a_10_nm_film_percent": 65, "width_of_hyperbolic_range_eV": 1.5, "absorption_of_a_small_sphere_in_water_um2_per_um3": {"400 to 700 nm": 11, "700 to 1350 nm": 4.8}, "mean_interband_ε2_from_800_to_2500_nm": 6.1}, "structure": {"cell": {"a": 3.622, "b": 12.006, "c": 5.937}, "sites": [["Zn", "4d", 0, 0.3353, 0], ["Si", "2a", 0, 0, 0.0016], ["As", "2b", 0, 0.5, 0.7549], ["As", "4d", 0, 0.1629, 0.7832]], "relaxed_in": "r²SCAN", "starting_structure": "a calculated one from the Alexandria database"}, "ground_state": {"method": "r²SCAN", "program": "dft", "energy_above_hull_meV_per_atom": 54, "magnetic_order": "none"}, "notes_on_the_results": {"notes": ["The free electrons' plasma energy is 3.35 eV (5.6 along a, 0.9 along b and 1.3 along c). The plasmon is given for light polarised along a, where the crystal conducts best. That polarisation's ε₁ first rises through zero at 2.27 eV, but with an ε₂ of 2.4 that is too damped to count as a plasmon. With such a loss a zero counts only if its width is under a fifth of its energy, and this one's width is 0.51 eV. The lowest zero that is sharp, or has little loss, is the plasmon at 16.47 eV.", "Up to 8 eV, the mean ε₂ of the transitions between bands has a local peak of 17 at 4.4 eV. For light polarised along a, the ε₂ of the transitions between bands is already over 1 at 0.3 eV, the lowest energy that is looked at, so no onset is given. A clear window, in which it stays under 1 just above the plasmon, is looked for only where the plasmon lies under 5 eV.", "At 633 nm, by axis, ε is −3.0 + 3.4i along a, 13 + 0.95i along b and 13 + 1.7i along c. Depending on the polarisation, it reflects 52% along a, 33% along b and 32% along c, a contrast of 20 points.", "Between 0.5 and 5 eV, a small sphere of it in water absorbs with its most prominent peak at 1.98 eV, where its cross-section for each volume is 21 μm² per μm³ and ε is −2.8 + 3.4i for the polarisation that absorbs most. By 5 eV that cross-section has risen further, to 33. The sphere's plasmon needs ε₁ near −3.5 and a small ε₂.", "From 0.41 eV to 1.91 eV the crystal is hyperbolic: ε₁ is negative for one polarisation and positive for another, and in both larger in size than ε₂. The loss matters least at 1.36 eV, where ε is −14 + 8.3i along a, 9.6 + 1.0i along b and 8.2 + 2.2i along c. Its lower end is set by the positive ε₁, and just beyond it ε is 6.8 + 7.0i along b. Its upper end is set by the negative ε₁, and just beyond it ε is −3.5 + 3.6i along a.", "Its free electrons move almost only along one direction. Such a metal often opens a gap by a Peierls distortion, which needs a larger cell or less symmetry than the relaxation allows."]}, "run_times": {"this_property": ["r²SCAN single point with independent-particle optics (6 atoms, 480 k-points, 240-point k-mesh for the optics, 75 bands, k·p interpolation between the k-points): 66 s on 4 vCPUs (AMD EPYC)."]}}